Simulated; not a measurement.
{"formula": "CoBr2", "space_group": "P-3m1", "property": "the electronic and static permittivities, Born charges and optical vibrations at Γ", "method": {"name": "the dielectric response, starting from the crystal as relaxed in r²SCAN0", "program": "our DFT code", "run_in": "PBEsol+U", "as_run": ["Perturbation theory here doesn't take r²SCAN0 with spin, so the crystal was relaxed again in PBEsol+U, with a U of 3.32 eV on Co. Its cell is then 3.7% smaller, and its gap on the k-mesh is 1.90 eV."], "in_general": "Perturbation theory gives the electronic permittivity and Born charges, without dispersion corrections. Where it can't take the ground state's functional, the crystal is relaxed in another. Harmonic vibrations give the ions' part. Against measurements, r²SCAN's electronic permittivity was typically 5% off (HSE06's 2%), at worst 31% high or 66% low, and the top frequency 3%. Across 120 crystals, r²SCAN's static permittivity was typically 4% off below 20, and 21% above. Our DFT code gives the electrons' response and force constants. A repeat uses VASP. Our own scripts take slopes where VASP gives only forces or Berry phases, impose symmetry and sum rules, find the modes, and apply Gonze and Lee's formulas.", "caveats": ["In our tests on other crystals, without a U, PBEsol's electronic permittivity was typically 10% above measurement, and more at narrow gaps."]}, "notes": ["Our DFT code calculated the response to a field and the vibrations at Γ by perturbation theory in PBEsol+U, for the relaxed crystal, in its magnetic order."], "structure": {"cell": {"a": 3.763, "c": 6.408}, "sites": [["Co", "1a", 0, 0, 0], ["Br", "2d", "1/3", "2/3", 0.2234]], "relaxed_in": "r²SCAN0", "starting_structure": "a calculated one from the Materials Project"}, "values": {"electronic_permittivity": 4.5, "static_permittivity": 6.4, "refractive_index": 2.122, "birefringence": 0.346, "lowest_optical_vibration_at_Γ_in_cm⁻¹": 100, "highest_vibration_at_Γ_without_the_longitudinal_shift_in_cm⁻¹": 201, "highest_vibration_at_Γ_with_the_longitudinal_shift_in_cm⁻¹": 219}, "notes_on_the_results": {"notes": ["Perturbation theory here doesn't take r²SCAN0 with spin, so the crystal was relaxed again in PBEsol+U, with a U of 3.32 eV on Co. Its cell is then 3.7% smaller, and its gap on the k-mesh is 1.90 eV. In our tests on other crystals, without a U, PBEsol's electronic permittivity was typically 10% above measurement, and more at narrow gaps.", "Electronic permittivity ε∞, with the ions held: 4.98 in the plane of a and b and 3.55 along c, with a mean of 4.50. Well below the gap and above the vibrations, the mean gives a refractive index of 2.122, and the birefringence is 0.346, with the lower index for a field along c.", "Born charges in e, as means over directions: Co +1.90 (principal values +1.06, +2.32 and +2.32), Br −0.95 (principal values −1.16, −1.16 and −0.53).", "Static permittivity, with the ions free and the cell held: 7.54 in the plane of a and b and 3.97 along c, with a mean of 6.35. Of the 1.85 that the ions add to the mean, 1.71 comes from the vibration at 178 cm⁻¹ (kinetic energy 73% Co and 27% Br). The polar vibrations' mean frequency, weighted by what each adds and taken over inverse squares, is 180 cm⁻¹.", "Optical vibrations at Γ, without the longitudinal shift, in cm⁻¹: 100 (×2), 154, 178* (×2), 201*. Those marked * are infrared-active. The lowest one's kinetic energy is 100% Br, and the highest one's 73% Co and 27% Br. With the field that a long polar wave brings, the highest frequency in any direction is 219 cm⁻¹."]}, "run_times": {"this_calculation": ["Our DFT code, PBEsol+U single point, 4 runs (6 atoms, spin-polarised): from 3 s (36 k-points, light settings) to 5 s (72 k-points) on 4 vCPUs (Intel Xeon), summing to 16 s.", "Our DFT code, PBEsol+U search for the lowest filling of the orbitals, 2 runs (6 atoms, 36 k-points, spin-polarised, light settings): 3 to 10 s each on 4 vCPUs (Intel Xeon).", "Our DFT code, PBEsol+U relaxation, 2 runs (6 atoms, spin-polarised): 33 s (300 k-points, 4 steps) and 48 s (72 k-points, 10 steps) on 4 vCPUs (Intel Xeon).", "Our DFT code, PBEsol+U single point with band energies, 2 runs (6 atoms, 300 k-points, spin-polarised): 14 s (bands at 17 k-points) and 15 s (bands at 62 k-points) on 4 vCPUs.", "Our DFT code, PBEsol+U DFPT Γ-point phonons, permittivity and Born charges with their ground state (6 atoms, 144 k-points, 192-point k-mesh for the field's response in a reduced basis, spin-polarised): 2.0 min on 16 vCPUs (AMD EPYC).", "Together these used 42 vCPU-minutes."]}}